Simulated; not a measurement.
{"formula": "HgGe2S4", "space_group": "I4/m", "property": "band gap", "method": {"name": "HSE06, without phonons or spin–orbit coupling, but for the values that name the coupling", "program": "dft", "known_error": "In our tests on 150 semiconductors to which it gave 1 to 4 eV, HSE06 missed the measured gap by 0.3 eV on average, and was up to about 1 eV too narrow in ionic ones."}, "notes": ["The change that spin–orbit coupling makes to the gap is from HSE06 made self-consistent with it.", "Coordinates of k are in the reciprocal axes of the conventional cell."], "structure": {"cell": {"a": 8.028, "c": 5.815}, "sites": [["Hg", "2a", 0, 0, 0], ["Ge", "4d", 0, 0.5, 0.25], ["S", "8h", 0.1918, 0.4132, 0]], "relaxed_in": "r²SCAN+rVV10", "starting_structure": "a calculated one from the Alexandria database"}, "values": {"band_gap_eV": 2.04, "gap_type": "direct", "valence_top_at": "zone-boundary point k = (1, 0, 0)", "conduction_bottom_at": "zone-boundary point k = (1, 0, 0)", "least_direct_gap_eV": 2.04, "band_gap_with_spin_orbit_eV": 2.04, "least_direct_gap_with_spin_orbit_eV": 2.04}, "ground_state": {"method": "r²SCAN+rVV10", "program": "dft", "energy_above_hull_meV_per_atom": 79, "band_gap_eV": 1.53, "band_gap_with_spin_orbit_eV": 1.52, "magnetic_order": "none"}, "notes_on_the_results": {"notes": ["The remaining notes are on the crystal's structure and ground state.", "The crystal's strongest bonds, judged by their lengths, formed chains before its relaxation, and now form a three-dimensional network."]}, "run_times": {"this_property": ["HSE06 single point with band energies, 2 runs (7 atoms): 12 s (3×3×3 k-mesh, bands at 1 k-point) and 14 s (45 k-points, bands at 3 k-points) on 16 vCPUs (Intel Xeon).", "HSE06+SOC single point with band energies (7 atoms, 3×3×3 k-mesh, bands at 1 k-point): 45 s on 16 vCPUs (Intel Xeon).", "Together these used 19 vCPU-minutes."]}}